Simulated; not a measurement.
{"formula": "La2CuGe3", "space_group": "Fmmm", "property": "plasma frequency and Fermi velocity", "method": {"name": "r²SCAN", "program": "The DFT code and BoltzTraP2 26.3.1", "known_error": "In our tests on 28 metals, its plasma frequencies missed the measured ones by 13% in the median and were mostly too high, most of all in the magnets Fe and FeSn, at 1.7 and 2.6 times the measured."}, "notes": ["BoltzTraP2 interpolated the bands from 942 irreducible k-points. The sums over the Fermi surface are at 300 K, without spin–orbit coupling. The plasma frequency is Drude's, unscreened. All electrons are taken to have one mean free path λ, which isn't calculated. Correlations that make electrons heavier are left out."], "values": {"plasma_frequency_eV": 2.56, "rms_fermi_velocity_1e5_m_per_s": 4.24, "resistivity_times_mean_free_path_1e-16_ohm_m2": 34.2, "lowest_plasma_frequency_eV": 2.36, "highest_plasma_frequency_eV": 2.77, "resistivity_times_mean_free_path_along_best_axis_1e-16_ohm_m2": 30.7, "resistivity_times_mean_free_path_along_worst_axis_1e-16_ohm_m2": 37.1}, "structure": {"cell": {"a": 8.42, "b": 8.845, "c": 14.564}, "sites": [["La", "8f", 0.25, 0.25, 0.25], ["La", "8h", 0, 0.2424, 0], ["Cu", "8i", 0, 0, 0.3335], ["Ge", "8i", 0, 0, 0.1713], ["Ge", "16n", 0.2398, 0, 0.4145]], "relaxed_in": "r²SCAN", "starting_structure": "a calculated one from the Alexandria database"}, "ground_state": {"method": "r²SCAN", "program": "dft", "energy_above_hull_meV_per_atom": 0, "magnetic_order": "none"}, "notes_on_the_results": {"notes": ["The plasma frequency is 2.77 eV along a, 2.55 along c and 2.36 along b, with a root mean square of 2.56. On their own k-mesh, these sums have 0.32 states per eV and atom at the Fermi level.", "The resistivity times λ is 30.7 × 10⁻¹⁶ Ω m² along a, 35.5 along c and 37.1 along b, with a harmonic mean of 34.2."]}, "run_times": {"this_property": ["r²SCAN single point with band energies, 7 runs (12 atoms, 192 k-points): from 13 s (bands at 62 k-points) to 56 s (bands at 942 k-points) on 16 vCPUs, summing to 4.3 min.", "BoltzTraP2, band interpolation and Boltzmann transport, 4 runs (12 atoms, 5 bands): from 2 s (62 irreducible k-points) to 9 s (942 irreducible k-points) on 4 vCPUs (AMD EPYC), summing to 19 s.", "Together these used 71 vCPU-minutes."]}}